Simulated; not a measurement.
{"guest": "Cl", "face": "RuAl(100)", "about": "Cl in place of Al, from the face inwards. That bears on whether it gathers at the face of a growing film of RuAl, or is buried in it. The face was cut from the crystal with a = 2.99 Å, with Al outermost.", "method": "Plane-wave PAW DFT in VASP 6.6.1, with its usual datasets at 450 eV. rev-vdW-DF2 made the structures, from the proposals of the learned potential PET-MAD. RPBE, BEEF-vdW and r²SCAN+rVV10 are single points on those, with all lengths scaled to each one's own lattice. The face is an ideal one, in a small cell with no other defect, and energies are electronic unless they say otherwise. The slab is Al40Ru32, 11.8 Å thick with its lowest 24 atoms held, in a cell of 0.72 nm² by 25.5 Å. Its k-mesh is 3×3 for structures and 4×4 shifted for energies, which are extrapolated from a Gaussian smearing of 0.2 eV, and have a dipole correction. The slab's runs have no spin, and each state was tested for a magnet from one start in rev-vdW-DF2. Against rev-vdW-DF2's, lengths are +1.0% in RPBE, +0.6% in BEEF-vdW, -0.4% in r²SCAN+rVV10. The guest is counted from HCl less ½ H2, in the gas, and the atom that it replaces from solid Al, which needn't be in equilibrium with this compound.", "search": "One Al atom was replaced in each of 3 of its planes. At each site, PET-MAD relaxed 32 starts up to 1.5 Å off the site, and DFT the lowest one or two that stayed within 2.4 Å of it and left the other atoms on theirs. Any structure in which whole planes of the film had slid was set aside, even if lower, since these values are for the unfaulted film. The guest may be lower between the atoms, on top of the face, or where a neighbour has filled the site, none of which is sought here, and nor is any barrier.", "known_errors": ["Our check against measurements, mostly quoted ones, had only lone atoms in pure metals, with no halogen and only two on a lattice site. It added the interstitials' zero-point energies. For the deepest H's energy against the enthalpy of solution in the bulk, in 14 cases (H), rev-vdW-DF2 was off by a mean 0.11 eV (24% of their mean size), and by 21% in the changes between them, which met our mark. The first figure is 42% in RPBE, 52% in BEEF-vdW and 23% in r²SCAN+rVV10. For the face's state against the deepest, beside the enthalpy of segregation, in 15 cases (C, S, Si and H), rev-vdW-DF2 was off by a mean 0.29 eV (23% of their mean size), and by 56% in the changes between them, which missed our mark. The first figure is 25% in RPBE, 25% in BEEF-vdW and 30% in r²SCAN+rVV10. Those on a lattice site were off by 0.70 eV (50%) and 0.75 eV (79%), against measurements that we had marked beforehand as weak.", "In random samples, the differences between a case's states and tops moved by a mean 0.01 eV (1% of their mean size) and at most 0.10 eV, in 174 cases, with two more k-points each way in rev-vdW-DF2. Lone atoms' formation energies then moved by a mean 0.01 eV (1% of their mean size) and at most 0.14 eV, in 171 cases. The Bader charges' grid wasn't tested.", "Our DFT code, a second code with its own datasets, differed on the energies between states and tops by a mean 0.02 eV (1% of their mean size) and at most 0.14 eV, in 122 cases, and in r²SCAN+rVV10 by a mean 0.02 eV (1% of their mean size) and at most 0.15 eV, in 122 cases. It didn't repeat the formation energies.", "On lattice sites, a larger slab moved those differences in rev-vdW-DF2 by a mean 0.11 eV (13% of their mean size) and at most 0.53 eV, in 18 cases, and the formation energies by a mean 0.09 eV (5% of their mean size) and at most 0.59 eV, in 20 cases.", "Between the atoms, a larger slab moved those differences in rev-vdW-DF2 by a mean 0.08 eV (4% of their mean size) and at most 0.37 eV, in 9 cases, and the formation energies by a mean 0.05 eV (4% of their mean size) and at most 0.20 eV, in 9 cases.", "With three times the starts, on the same potential, 1 of 119 states and 1 of 15 tops were new or over 0.05 eV lower."], "sites": [{"site_under_the_outermost_atoms_Å": 0.0, "the_guest_lies": "in the site", "formation_energy_eV": {"rev-vdW-DF2": 2.15, "RPBE": 2.7, "BEEF-vdW": 2.41, "r²SCAN+rVV10": 2.41, "range": "0.55 eV, 23% of their mean size", "signs": "agree"}, "energy_over_that_at_5.8_Å_eV": {"rev-vdW-DF2": -2.59, "RPBE": -2.73, "BEEF-vdW": -2.75, "r²SCAN+rVV10": -2.85, "range": "0.26 eV, 10% of their mean size", "signs": "agree"}, "in_rev-vdW-DF2": {"move_off_the_site_Å": 0.13, "height_over_the_clean_face's_outermost_atoms_Å": 0.13, "nearest_neighbours_Å": {"Ru": [2.4, 2.4, 2.4, 2.4]}, "bader_charge_e": -0.47, "largest_move_of_a_film_atom_Å": 0.15, "it_and_its_neighbours_Å": "Cl 0.00 0.00 0.13; Ru 0.00 2.04 -1.13; Ru 0.00 -2.04 -1.13; Ru 2.04 0.00 -1.13; Ru -2.04 0.00 -1.13"}}, {"site_under_the_outermost_atoms_Å": 2.8, "the_guest_lies": "in the site", "formation_energy_eV": {"rev-vdW-DF2": 4.44, "RPBE": 5.13, "BEEF-vdW": 4.87, "r²SCAN+rVV10": 4.99, "range": "0.69 eV, 14% of their mean size", "signs": "agree"}, "energy_over_that_at_5.8_Å_eV": {"rev-vdW-DF2": -0.29, "RPBE": -0.3, "BEEF-vdW": -0.29, "r²SCAN+rVV10": -0.27, "range": "0.03 eV, 10% of their mean size", "signs": "agree"}, "in_rev-vdW-DF2": {"move_off_the_site_Å": 0.38, "height_over_the_clean_face's_outermost_atoms_Å": -3.2, "nearest_neighbours_Å": {"Ru": [2.33, 2.33, 2.33, 2.33], "Al": [2.71]}, "bader_charge_e": -0.47, "largest_move_of_a_film_atom_Å": 0.12, "it_and_its_neighbours_Å": "Cl 0.00 0.00 -3.20; Ru 0.00 -2.08 -4.24; Ru 2.08 0.00 -4.24; Ru 0.00 2.08 -4.24; Ru -2.08 0.00 -4.24; Al 0.00 0.00 -5.91"}}, {"site_under_the_outermost_atoms_Å": 5.8, "the_guest_lies": "in the site", "formation_energy_eV": {"rev-vdW-DF2": 4.74, "RPBE": 5.43, "BEEF-vdW": 5.17, "r²SCAN+rVV10": 5.26, "range": "0.69 eV, 13% of their mean size", "signs": "agree"}, "in_rev-vdW-DF2": {"move_off_the_site_Å": 0.37, "height_over_the_clean_face's_outermost_atoms_Å": -5.43, "nearest_neighbours_Å": {"Ru": [2.35, 2.35, 2.36, 2.36, 2.82, 2.82, 2.83, 2.83], "Al": [2.76]}, "bader_charge_e": -0.45, "largest_move_of_a_film_atom_Å": 0.15, "it_and_its_neighbours_Å": "Cl 0.00 0.00 -5.43; Ru 0.00 -2.07 -4.31; Ru 2.08 0.00 -4.31; Ru -2.08 0.00 -4.31; Ru 0.00 2.08 -4.31; Al 0.00 0.00 -2.67; Ru 2.12 0.00 -7.28; Ru 0.00 -2.12 -7.28; Ru -2.13 0.00 -7.29; Ru 0.00 2.13 -7.29"}}], "doubts": ["Some of these results are doubtful; see the notes after them."], "notes_on_the_results": {"doubts": ["The state at 0.0 Å isn't the lowest that was found. A structure with the guest over 2.4 Å from the site lies 1.57 eV lower, in rev-vdW-DF2 on the structures' mesh, and such structures weren't sought for themselves."]}, "run_times": ["rev-vdW-DF2 single points on a crystal at several volumes in VASP, 2 runs (1 to 2 atoms): 364 to 379 s each on 16 vCPUs (AMD EPYC).", "RPBE single points on a crystal at several volumes in VASP, 2 runs (1 to 2 atoms): 19 to 29 s each on 16 vCPUs (AMD EPYC).", "BEEF-vdW single points on a crystal at several volumes in VASP, 2 runs (1 to 2 atoms): 347 to 378 s each on 16 vCPUs (AMD EPYC).", "r²SCAN+rVV10 single points on a crystal at several volumes in VASP, 2 runs (1 to 2 atoms): 96 to 100 s each on 16 vCPUs (AMD EPYC).", "a search with the learned potential PET-MAD, 4 runs (72 atoms): 42 to 119 s each on 16 vCPUs (AMD EPYC).", "rev-vdW-DF2 relaxation of a slab in VASP, with the learned potential PET-MAD choosing the steps, 6 runs (72 atoms): 759 to 1,782 s each on 16 vCPUs (AMD EPYC, Intel Xeon).", "rev-vdW-DF2 single point on a slab in VASP, with Bader's charges by critic2, 4 runs (72 atoms): 734 to 809 s each on 16 vCPUs (AMD EPYC).", "RPBE, BEEF-vdW and r²SCAN+rVV10 single points on a slab in VASP, 4 runs (72 atoms): 2,734 to 4,133 s each on 16 vCPUs (AMD EPYC, Intel Xeon).", "rev-vdW-DF2 test for spin in VASP, 4 runs (72 atoms): 1,868 to 2,289 s each on 16 vCPUs (AMD EPYC).", "rev-vdW-DF2 relaxation of a molecule, and its single points in four functionals, in VASP, 2 runs (2 atoms): 132 to 182 s each on 16 vCPUs (AMD EPYC)."]}